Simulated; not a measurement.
{"formula": "LaNiCuIn5", "space_group": "Imm2", "property": "Bader charges", "method": {"name": "r²SCAN, with Bader's analysis of the density", "program": "our DFT code", "known_error": "In our tests on over 100 crystals, our DFT code's and VASP's mean charges of an element differed by 0.01 e in the median, and by about 0.3 e at most, in perchlorates, where our DFT code's match a calculation with all the electrons."}, "notes": ["Sites are numbered by element in the order of the structure's list, and are given only where an element's atoms differ by 0.05 e or more.", "A Bader charge is not an oxidation state: in a salt it's usually smaller, and in an alloy it also counts how the atoms share the space.", "Our own script averages the atoms' charges, and gives any maximum of the density on a bond between two like atoms of a non-metal or metalloid to those atoms.", "Electrons between the atoms, as in an electride, count as an atom's unless the density has a maximum there."], "structure": {"cell": {"a": 4.319, "b": 7.728, "c": 10.467}, "sites": [["La", "2a", 0, 0, 0], ["Ni", "2b", 0, 0.5, 0.2417], ["Cu", "2b", 0, 0.5, 0.7496], ["In", "2b", 0, 0.5, -0.0012], ["In", "4d", 0, 0.1917, 0.657], ["In", "4d", 0, 0.2009, 0.3478]], "relaxed_in": "r²SCAN", "starting_structure": "a calculated one from the Open Quantum Materials Database"}, "values": {"mean_charges_e": {"La": 1.49, "Ni": -0.64, "Cu": -0.55, "In": -0.06}, "charges_of_unlike_sites_e": {"In1": -0.07, "In2": -0.03, "In3": -0.08}, "mean_basin_volumes_Å3": {"La": 25.5, "Ni": 17.0, "Cu": 17.5, "In": 22.9}}, "ground_state": {"method": "r²SCAN", "program": "our DFT code", "energy_above_hull_meV_per_atom": 48, "magnetic_order": "none"}, "run_times": {"this_property": ["Our DFT code, r²SCAN single point with Bader charges (8 atoms, 540 k-points): 69 s on 4 vCPUs (AMD EPYC)."]}}